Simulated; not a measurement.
{"film": "Mo", "face": "Mo(111)", "precursor": "Mo(C6H6)2", "co_reactants": ["N2H4"], "abbreviations": {"C6H6": "benzene, C6H6"}, "about": "A calculated cycle of thermal atomic layer deposition (ALD), in growth on one face of the film itself, so it says nothing of nucleation on another material. Its values are calculated, and use a measurement only where they say so. The precursor and the process may never have been tried, and volatility wasn't calculated. * marks an adsorbed species, (g) a gas and (s) a solid. Formulas show which atoms are joined, and no multiple bonds.", "caveat": "In rev-vdW-DF2's tests of this slab with Cl, CO and an adatom, a finer k-mesh than the energies' moved an energy of adsorption by up to 0.03 eV (1.5%), a wider cell (where the site was the same) by 0.010 eV (0.6%), and more held layers by 0.06 eV (3.7%), where the percentages are of those energies' mean size.", "series": ["Thermal ALD on Mo(111) with N2H4, in which the metal's precursor changes", "Thermal ALD on Mo(111) from Mo(C6H6)2, in which the co-reactant changes", "Thermal ALD from Mo(C6H6)2 and N2H4, in which the film or its face changes"], "conditions": "Mo(C6H6)2 at 10 Pa for 2 s, then N2H4 at 100 Pa for 10 s, each followed by 5 s in vacuum.", "method": {"slab": "The slab was cut from the crystal at rev-vdW-DF2's lattice (a = 3.149 Å), and is 9.7 Å thick, with its lowest 50% of atoms held. In rev-vdW-DF2 its surface energy is 8% above that of the lowest face that was tried, (110).", "dft": "Plane-wave PAW DFT in our DFT code. Each adsorbed fragment and each step was calculated alone on a slab about 11 to 14 Å wide. Learned potentials proposed poses and paths, and rev-vdW-DF2 gave the structures and the adsorbates' harmonic vibrations. r²SCAN+rVV10, optB88-vdW and RPBE are single points on those. optB88-vdW is close kin to rev-vdW-DF2, so their agreement shows little. RPBE has no dispersion, and can leave a molecule unbound on those structures, which acts as a false barrier to its landing, so its kinetics means little for bulky precursors.", "network": "The steps were listed by rule: the loss of each ligand, the scissions of small fragments, chosen transfers of H and of ligands, and the ways to volatile products. A step outside that list may be faster. A metal complex or silane that any of our cycles doses is taken only in the pose in which it lands, even where a step makes it on the face. Some have a form that is lower by 0.2 to about 2 eV, so such a step can be far too slow. A larger ligand breaks down only by the one or two routes that a rough search with the learned potential PET-MAD found easiest, and takes H in one order. That choice matters: for one Ru precursor, adding other cycles' carbon fragments cut the growth 7 to 600 times, and the precursor's own deposition thousands of times.", "rates": "Harmonic transition-state theory, on the adsorbates' own modes less a saddle's lowest, with those under 50 cm⁻¹ raised to that, and ideal gases with their full entropy. There's no tunnelling, and equivalent paths count once. Diffusion and a molecule's landing in its adsorbed state are assumed to have no barrier. An atom joins or leaves a solid, with no barrier, as a bare adatom. On a flat face a lone one usually lies well above the solid, so the last ligand may leave more easily at a real step or island. A metal atom can also do so with one of the face's O, as at a kink, and in a further run with one halogen. Either can give etching, which may or may not be real. Where DFT's layers of a compound film's own elements, or of Al or Zn, gather into islands, atoms also pass straight between those and the solids, which can speed etching as well as growth, though a step's values are a lone adatom's. Other atoms first have to leave theirs.", "simulation": "Our own mean-field rate equations, with 15 sites a nm² and nothing fitted to measurements, ran from the clean face for up to 100 cycles. Residues can go on building up for thousands, so even a growth that isn't marked as still changing may later fall, or stop. By-products never return, one with a metal, Si or B but no C or H leaves no faster than its vapour pressure in that functional allows (where it isn't also a reactant, and the calculated solids and 100 Pa of O2 can make it up; RPBE's is often many powers of ten above the others', and can give false etching), and the face keeps its structure. In a cycle, residues stay on top and block the face, and a solid that their chemical potentials favour is only noted. The precursor was also run by itself, on the steps that all its cycles on this face share, and once more with its metal's carbides, nitrides, oxides and phosphides free to grow and one atomic layer of the film within reach. Any carbon of its own can also become graphite, with no barrier, in a third such run, and in no other. In those three its own O, and its N except on a nitride, are crowded as its other fragments are. No other solid has a surface of its own, so the model can miss the growth of an oxide that ends a real window. The cycles ended sooner only where they repeated exactly, or were very slow to integrate. Any others are marked as still changing if their deposit varied by over 5% plus 0.005 atoms a nm² in the last 30, unless they swing. A swing's mean can depend on the time steps. Bare foreign adatoms that are under 1e-20 a site name no solid, unless the face also holds islands of them, or bare carbon chains.", "crowding": "A fragment's binding weakens as in DFT's layers of it, or of one with the same two or more atoms other than H, and steeply beyond the densest, which a small cell can make too sharp for a large ligand. Any other, and NH3, is raised by the layer's spreading pressure times its van der Waals footprint, and if it's volatile by at most its binding. Any attraction in DFT's layers is left out, unless single atoms gather into islands. A gas with a calculated vapour pressure counts as volatile above 1e-4 Pa, a sharp switch that can itself start or stop the growth. Only this cycle's own layers lend their curves, so another cycle on this face may crowd the same fragment differently. A molecule that may lie on top of the layer takes almost no room, so one that evaporates slowly can pile up past a layer. A metal complex's saddle is raised as its reactants are, and any other by the mean of its two sides. There are no hydrogen bonds between unlike species, so NH3 and H2O are hindered too much. In 5678 of our rev-vdW-DF2 calculations of a fragment or a saddle in a layer of another, made after this rule was chosen, the mean rise was 0.52 eV, and 0.80 eV by this rule, whose mean error was 0.50 eV (77% of the rises' mean size). 40% of those layers were of O, CO, Cl or F, and 75% on pure metals. A full layer can jam, since a step's products need their whole size in it, which can give a false lack of growth. Growth can be very sensitive to those sizes: making one residue 7% smaller cut one cycle's a hundredfold, and giving fragments that differ only in H their own sizes, in place of one, moved some onsets by over 200 K, in several functionals alike. The model also assumes that H crowds only H, that bare metal atoms crowd only each other, that a co-reactant's own O, N, halogen, Si, B, Al or Zn species crowd only each other (but for O beside a halide or oxide precursor), and that all the rest crowd each other. In DFT's layers those groups do crowd each other. The assumption stands in for a real layer's defects and for reactions on top of it, so the groups' amounts can add up to more than a real face holds. One further run has a single group. Where a layer was calculated in two cells, and its lone fragment binds more strongly in the wider one than in the narrower, that gain is left out, as is any smaller repulsion."}, "checks_against_measurements": ["This model missed our pass mark against published processes (70% of each outcome right, and temperatures within 50 K, better than guessing their median and 75% in order). So did an earlier version, whose cases guided its changes. It ran at its own doses, on flat faces, and is fitted to no case, but wasn't built blind to any. Growth counted, self-limited or not, at any temperature that the paper tried, unless one foreign solid stayed favoured. The figures are rev-vdW-DF2's. Its new cases are too few for a pass. Of 6 processes that grew the metal, it grew it in 3, but all of those are just old cases with one more dose. In 6 that grew an oxide or a nitride, it grew no metal, but nothing else either. For 7 precursors, its temperatures of decomposition were a mean 219 K from the published ones (42% of the absolute temperature; +162 K with its sign), or 120 K (23%; +40 K) if their carbon can become graphite, against 85 K for guessing their median. Many of the published ones are only upper bounds, and one is disputed. On the old cases, which are no test of the changes, it grew the metal in 19 of the 24 that did (RPBE in 4, and rev-vdW-DF2 in 2 if every adsorbate crowds every other), and wrongly in 3 of the 11 that didn't. It was off by 78 K (16%; +58 K) in 18 lowest reported temperatures of growth, against 47 K for guessing, and by 267 K (50%; +255 K) in 8 of decomposition, or 126 K (24%; +37 K) with graphite, against 86 K. Temperatures outside 50 to 650 °C count as those ends, and without graphite 9 of the 15 precursors didn't decompose below 650 °C. Most of the processes that grew the metal burn the ligands of Ru, Rh or Ir, and none confirms the model's growth from a chloride, or of a silicide or an aluminide.", "The model also missed our pass mark on published processes for Co, Cu, Ni, Pt, W and four nitrides, with no silicide or aluminide among them. They were listed beforehand, but the model was then changed after runs on closely related cycles, and a few weren't calculated. In rev-vdW-DF2 it grew the metal in 13 of 15 that did (7 if every adsorbate crowds every other, and 4 in RPBE), though two of those were only a Cu precursor's own decomposition. The count stayed at 13 until more of nitrogen's steps were added, which made it 14, but that came after these results had been seen, so the gain is no test. It grew the metal in just 2 of 12 more that had been set aside as poorer tests. It grew a conducting nitride in 2 of 10 that did, and only from 450 °C. Of 28 that gave an oxide, another nitride or nothing, it wrongly grew the conductor in 11 (4 with that crowding), and nothing in 14. With O₂ or O₃ as the only co-reactant, all 12 processes of Co, Cu, Ni and W really gave oxides, but it gave the metal in 7. It was off by a mean 122 K (23% of the absolute temperature; +89 K with its sign) in 11 lowest reported temperatures of growth, most of all on the nitrides, against 79 K for guessing their median. In 11 temperatures of decomposition, many only bounds and none on Cu or Ni, it was off by 264 K (51%; +264 K), or 135 K (26%; +84 K) with graphite, against 66 K. Those figures count as 650 °C the 2 that didn't grow below that, and the 7 that didn't decompose (1 with graphite).", "Against the tabulated enthalpies of 26 whole reactions of 12 precursors (halides, carbonyls and RuO₄), for each molecule of precursor, the mean absolute error was 1.57 eV (47% of the mean size) in rev-vdW-DF2, 1.59 (47%) in r²SCAN+rVV10, 1.94 (57%) in optB88-vdW and 1.76 (52%) in RPBE. Every one was too far uphill in every method, so the methods' spread doesn't show this error. VASP repeated three of them in all but RPBE, and was a further 0.05 to 0.36 eV uphill (2% to 13% of the error). In rev-vdW-DF2, 93 differences between them of over 0.3 eV (5.1 on average) were 15% off, and 95% had the right sign. So rev-vdW-DF2 missed our pass mark (0.5 eV and 15%). For 3 that burn two precursors' ligands, the mean absolute error was 5.53 eV (8.9% of the mean size) in rev-vdW-DF2, 4.46 (7.1%) in r²SCAN+rVV10, 5.67 (9.1%) in optB88-vdW and 4.88 (7.8%) in RPBE. So rev-vdW-DF2 missed our pass mark (the same).", "Against 15 barriers of small molecules on Ru, Rh, Ir and NiAl, derived from measurements (three are those of functionals that match molecular beams, one of them RPBE), the mean absolute error was 0.41 eV (46% of the mean size) in rev-vdW-DF2, 0.50 (55%) in r²SCAN+rVV10, 0.35 (39%) in optB88-vdW and 0.16 (18%) in RPBE. On average rev-vdW-DF2 put the 7 from the gas 0.56 eV (77%) too low, the 5 splittings on the surface 0.29 eV (31%) too low and the 3 recombinations 0.28 eV (22%) too high. In rev-vdW-DF2, 29 differences between them of over 0.2 eV (0.87 on average) were 58% off, and 86% had the right sign. So rev-vdW-DF2 missed our pass mark (0.2 eV and 25%, with differences under 50% off and 85% right in sign). RPBE met it. Trends between faces are barely tested. No measured case had a halogen, a precursor or a large ligand, or was on Mo or a silicide.", "Against 9 binding energies of H, O and small molecules on Ru, Rh and Ir, derived from measurements, the mean absolute error was 0.33 eV (29% of the mean size) in rev-vdW-DF2, 0.49 (43%) in r²SCAN+rVV10, 0.33 (29%) in optB88-vdW and 0.29 (25%) in RPBE. In rev-vdW-DF2, all of them were too strong. RPBE's error is mostly that of NH₃ and two alkanes, which it binds too weakly or not at all. In rev-vdW-DF2, 7 differences between them of over 0.2 eV (0.61 on average) were 25% off, and 100% had the right sign. So rev-vdW-DF2 missed our pass mark (0.2 eV and 25%, with differences under 50% off and 85% right in sign). Trends between faces are barely tested. No measured case had a halogen, a precursor or a large ligand, or was on Mo or a compound."], "this_network": {"fragments": 50, "steps": {"with a saddle": 68, "with no saddle on their lowest proposed path": 1, "with an estimated top": 1}, "layers": 12}, "how_steps_are_given": "Each functional's list is the reaction energy and the barrier (electronic, in eV), and log10 of the rate constant per second at 200, 300 and 400 °C. All are for the bare face, and count from reactants that lie apart, so crowding changes them. A rate is the constant times each reactant's coverage, and a landing's is for one site at its dose's pressure. The bonds and the prefactor are rev-vdW-DF2's, and the prefactor goes with the electronic barrier at 300 °C. The lists of fastest steps rank only scissions, chosen transfers and desorption, and not additions or most other reverse steps, which may be faster.", "cycle": {"simulation": "rev-vdW-DF2's at 400 °C", "outcome": "no growth of Mo, with solid MoC favoured", "route": "A closed route for one unit of film, which doesn't run at any useful rate. It's pieced together from the commonest steps in any of that simulation's cycles, with a preference for taking up a co-reactant and for ordinary by-products.", "net": {"reaction": "Mo(C6H6)2(g) + 18 N2H4(g) → Mo(s) + 12 HCN(g) + 24 NH3(g)", "electronic energy, and free energy at 200, 300 and 400 °C with each gas at 1 bar, in eV": {"rev-vdW-DF2": [-9.81, -24.55, -27.23, -29.93], "r²SCAN+rVV10": [-9.86, -24.6, -27.28, -29.98], "optB88-vdW": [-10.87, -25.61, -28.29, -30.99], "RPBE": [-13.65, -28.39, -31.08, -33.78]}, "agreement": "The functionals agree on the sign at 300 °C, where they differ by up to 3.85 eV, or 14% of its mean size.", "by_other_methods": {"about": "Enthalpy at 298 K, partly from measurement. The gases and the solid's free atoms are in each method, in Gaussians, with rev-vdW-DF2's vibrations. The atoms condense by their elements' measured enthalpies of sublimation (CRC Handbook, 2000), and a compound forms from its elements in rev-vdW-DF2. It has no spin–orbit coupling, whose lowering of a heavy atom would put deposition further downhill. No rate or simulation uses it. Against the tabulated enthalpies of 12 reductions of gaseous halides and oxides by H₂, the mean absolute error was 0.46 eV (20% of the mean size) in ωB97M-V, 0.55 (23%) in ωB97M(2) and 0.35 (15%) in CCSD(T). So ωB97M-V missed our pass mark (0.5 eV and 15%). On the 26 reactions by which the slabs' methods were checked, the mean absolute error was 0.72 eV (21% of the mean size) in ωB97M-V, 0.85 (25%) in ωB97M(2) and 0.32 (9.4%) in CCSD(T). On the 3 that burn ligands, the mean absolute error was 1.68 eV (2.7% of the mean size) in ωB97M-V, 1.68 (2.7%) in ωB97M(2) and 0.32 (2.1%) in CCSD(T) (on the 1 that gave a value). No scored case had Rh or Ir.", "enthalpy_at_25_°C_eV": {"CCSD(T)": -16.76, "ωB97M-V": -14.93, "ωB97M(2)": -15.62}}}, "doses": [{"dose": "Mo(C6H6)2", "sum": "Mo(C6H6)2(g) → Mo(s) + 2 CCCHCHCC* + 8 H*", "steps": [{"step": "Mo(C6H6)2(g) → Mo(C6H6)2*", "rev-vdW-DF2": [-1.42, 0.0, 3.7, 3.7, 3.6], "r²SCAN+rVV10": [-1.73, 0.0, 3.7, 3.7, 3.6], "optB88-vdW": [-1.37, 0.0, 3.7, 3.7, 3.6], "RPBE": [0.3, 0.3, -2.8, -2.2, -1.8]}, {"step": "Mo(C6H6)2* → Mo(cyclo[CCHCHCHCHCH])(C6H6)* + H*", "rev-vdW-DF2": [-3.91, 0.54, 8.9, 9.8, 10.3], "r²SCAN+rVV10": [-4.18, 0.61, 8.2, 9.1, 9.8], "optB88-vdW": [-3.75, 0.56, 8.7, 9.6, 10.2], "RPBE": [-2.92, 0.63, 8.0, 9.0, 9.7], "bonds_at_the_saddle": "C–H 1.66 Å", "log10_prefactor": 14.5}, {"step": "Mo(cyclo[CCHCHCHCHCH])(C6H6)* → Mo(C6H6)* + cyclo[CCHCHCHCHCH]*", "rev-vdW-DF2": [-0.22, 0.19, 11.1, 11.4, 11.5], "r²SCAN+rVV10": [-0.32, 0.11, 11.9, 12.0, 12.1], "optB88-vdW": [-0.17, 0.35, 9.5, 10.0, 10.4], "RPBE": [-0.56, 0.38, 9.1, 9.7, 10.1], "bonds_at_the_saddle": "Mo–C 3.35 Å", "log10_prefactor": 13.0}, {"step": "Mo(C6H6)* → Mo(cyclo[CCHCHCHCHCH])* + H*", "rev-vdW-DF2": [-0.16, 0.82, 5.8, 6.9, 7.8], "r²SCAN+rVV10": [-0.26, 0.86, 5.3, 6.6, 7.5], "optB88-vdW": [-0.06, 0.94, 4.6, 5.9, 6.9], "RPBE": [0.25, 1.28, 0.9, 2.9, 4.3], "bonds_at_the_saddle": "C–H 1.74 Å", "log10_prefactor": 14.1}, {"step": "Mo(cyclo[CCHCHCHCHCH])* → Mo* + cyclo[CCHCHCHCHCH]*", "note": "Its lowest proposed path had no saddle. Any further barrier is the height of a pose on that path over the lowest one.", "rev-vdW-DF2": [0.67, 3.1, 5.1, 6.6], "r²SCAN+rVV10": [0.7, 1.19, 2.4, 4.5, 6.1], "optB88-vdW": [0.7, 1.16, 2.6, 4.8, 6.3], "RPBE": [0.77, 1.26, 1.6, 3.9, 5.5], "log10_prefactor": 15.0}, {"step": "cyclo[CCHCHCHCHCH]* → CHCHCHCHCCH*", "times": "2", "rev-vdW-DF2": [-0.45, 0.55, 7.7, 8.7, 9.4], "r²SCAN+rVV10": [-0.5, 0.58, 7.4, 8.4, 9.2], "optB88-vdW": [-0.41, 0.58, 7.4, 8.4, 9.2], "RPBE": [-0.4, 0.6, 7.3, 8.3, 9.1], "bonds_at_the_saddle": "C–C 2.07 Å", "log10_prefactor": 13.6}, {"step": "CHCHCHCHCCH* → CHCCHCHCCH* + H*", "times": "2", "rev-vdW-DF2": [-1.06, 0.15, 13.0, 13.0, 13.0], "r²SCAN+rVV10": [-1.14, 0.17, 12.8, 12.8, 12.8], "optB88-vdW": [-0.9, 0.35, 10.9, 11.2, 11.5], "RPBE": [-0.81, 0.44, 9.9, 10.4, 10.8], "bonds_at_the_saddle": "C–H 1.43 Å", "log10_prefactor": 14.3}, {"step": "CHCCHCHCCH* → CHCCHCHCC* + H*", "times": "2", "rev-vdW-DF2": [-0.26, 0.56, 8.4, 9.2, 9.9], "r²SCAN+rVV10": [-0.31, 0.57, 8.2, 9.1, 9.8], "optB88-vdW": [-0.26, 0.59, 8.0, 8.9, 9.6], "RPBE": [-0.29, 0.56, 8.3, 9.2, 9.8], "bonds_at_the_saddle": "C–H 1.54 Å", "log10_prefactor": 14.1}, {"step": "CHCCHCHCC* → CCCHCHCC* + H*", "times": "2", "rev-vdW-DF2": [-0.22, 0.54, 8.5, 9.3, 10.0], "r²SCAN+rVV10": [-0.27, 0.54, 8.5, 9.4, 10.0], "optB88-vdW": [-0.22, 0.58, 8.1, 9.0, 9.7], "RPBE": [-0.25, 0.55, 8.4, 9.3, 9.9], "bonds_at_the_saddle": "C–H 1.52 Å", "log10_prefactor": 14.1}, {"step": "Mo* → Mo(s)", "reaction_energy_eV": {"rev-vdW-DF2": -0.21, "r²SCAN+rVV10": -0.24, "optB88-vdW": -0.19, "RPBE": -0.17}}]}, {"dose": "N2H4", "sum": "2 CCCHCHCC* + 18 N2H4(g) + 8 H* → 12 HCN(g) + 24 NH3(g)", "steps": [{"step": "N2H4(g) → N2H4*", "times": "18", "rev-vdW-DF2": [-1.47, 0.0, 5.2, 5.1, 5.1], "r²SCAN+rVV10": [-1.61, 0.0, 5.2, 5.1, 5.1], "optB88-vdW": [-1.46, 0.0, 5.2, 5.1, 5.1], "RPBE": [-0.7, 0.0, 5.2, 5.1, 5.1]}, {"step": "N2H4* → 2 NH2*", "times": "18", "rev-vdW-DF2": [-2.86, 0.26, 11.2, 11.6, 11.9], "r²SCAN+rVV10": [-3.1, 0.33, 10.4, 11.0, 11.3], "optB88-vdW": [-2.92, 0.22, 11.6, 11.9, 12.2], "RPBE": [-2.84, 0.28, 11.0, 11.5, 11.8], "bonds_at_the_saddle": "N–N 1.74 Å", "log10_prefactor": 13.9}, {"step": "CCCHCHCC* → CCHCHCC* + C*", "times": "6", "rev-vdW-DF2": [0.62, 1.2, 3.3, 4.8], "r²SCAN+rVV10": [0.67, 1.19, 0.6, 2.8, 4.4], "optB88-vdW": [0.61, 1.1, 1.6, 3.6, 5.0], "RPBE": [0.61, 1.08, 1.8, 3.8, 5.2], "bonds_at_the_saddle": "C–C 2.24 Å", "log10_prefactor": 13.3}, {"step": "CCHCHCC* → CHCHCC* + C*", "times": "6", "rev-vdW-DF2": [0.14, 1.24, 0.5, 2.7, 4.3], "r²SCAN+rVV10": [0.02, 1.22, 0.7, 2.9, 4.4], "optB88-vdW": [0.16, 1.3, -0.1, 2.3, 3.9], "RPBE": [0.11, 1.26, 0.3, 2.6, 4.2], "bonds_at_the_saddle": "C–C 1.80 Å", "log10_prefactor": 13.7}, {"step": "CHCHCC* → C2H2* + C2*", "times": "2", "rev-vdW-DF2": [-0.66, 0.55, 7.6, 8.5, 9.2], "r²SCAN+rVV10": [-0.75, 0.56, 7.5, 8.5, 9.2], "optB88-vdW": [-0.54, 0.57, 7.4, 8.4, 9.1], "RPBE": [-0.45, 0.58, 7.3, 8.3, 9.0], "bonds_at_the_saddle": "C–C 1.86 Å", "log10_prefactor": 13.4}, {"step": "C2H2* → CHC* + H*", "times": "2", "rev-vdW-DF2": [-0.32, 0.51, 8.8, 9.6, 10.2], "r²SCAN+rVV10": [-0.39, 0.51, 8.8, 9.6, 10.1], "optB88-vdW": [-0.33, 0.54, 8.4, 9.3, 9.9], "RPBE": [-0.34, 0.52, 8.7, 9.5, 10.1], "bonds_at_the_saddle": "C–H 1.56 Å", "log10_prefactor": 14.1}, {"step": "CHC* → C2* + H*", "times": "2", "rev-vdW-DF2": [-0.3, 0.45, 9.4, 10.1, 10.6], "r²SCAN+rVV10": [-0.37, 0.44, 9.4, 10.1, 10.6], "optB88-vdW": [-0.32, 0.48, 9.1, 9.8, 10.3], "RPBE": [-0.32, 0.45, 9.3, 10.0, 10.5], "bonds_at_the_saddle": "C–H 1.50 Å", "log10_prefactor": 14.0}, {"step": "CHCHCC* + C2* → CCCHCHCC*", "times": "4", "rev-vdW-DF2": [0.01, 1.28, -0.9, 1.5, 3.1], "r²SCAN+rVV10": [0.14, 1.39, -2.1, 0.5, 2.3], "optB88-vdW": [0.0, 1.31, -1.2, 1.2, 2.9], "RPBE": [0.04, 1.38, -2.0, 0.6, 2.4], "bonds_at_the_saddle": "C–C 1.68 Å", "log10_prefactor": 12.7}, {"step": "HCN* → HCN(g)", "times": "12", "rev-vdW-DF2": [2.85, 2.85, -13.3, -8.0, -4.4], "r²SCAN+rVV10": [3.1, 3.1, -16.0, -10.2, -6.2], "optB88-vdW": [2.64, 2.64, -11.1, -6.2, -2.8], "RPBE": [1.91, 1.91, -3.3, 0.2, 2.7], "log10_prefactor": 17.0}, {"step": "CN* + H* → HCN*", "times": "12", "rev-vdW-DF2": [0.33, 0.73, 5.0, 6.4, 7.4], "r²SCAN+rVV10": [0.4, 0.79, 4.4, 5.9, 7.0], "optB88-vdW": [0.34, 0.79, 4.5, 6.0, 7.0], "RPBE": [0.37, 0.77, 4.6, 6.1, 7.1], "bonds_at_the_saddle": "C–H 1.48 Å", "log10_prefactor": 12.9}, {"step": "NH2* + NH* → NH3* + N*", "times": "24", "rev-vdW-DF2": [0.32, 0.81, 5.5, 6.8, 7.7], "r²SCAN+rVV10": [0.39, 0.92, 4.4, 5.9, 6.9], "optB88-vdW": [0.33, 0.83, 5.3, 6.6, 7.6], "RPBE": [0.14, 0.78, 5.8, 7.0, 7.9], "bonds_at_the_saddle": "N–H 1.21 Å, N–H 1.47 Å", "log10_prefactor": 13.9}, {"step": "NH2* + N* → 2 NH*", "times": "12", "rev-vdW-DF2": [0.09, 0.67, 6.9, 7.9, 8.6], "r²SCAN+rVV10": [0.13, 0.69, 6.7, 7.7, 8.4], "optB88-vdW": [0.15, 0.73, 6.3, 7.4, 8.2], "RPBE": [0.37, 0.81, 5.5, 6.7, 7.6], "bonds_at_the_saddle": "N–H 1.21 Å, H–N 1.44 Å", "log10_prefactor": 13.8}, {"step": "NH3* → NH3(g)", "times": "24", "rev-vdW-DF2": [1.09, 1.09, 4.3, 6.1, 7.3], "r²SCAN+rVV10": [1.2, 1.2, 3.1, 5.1, 6.5], "optB88-vdW": [1.09, 1.09, 4.3, 6.1, 7.3], "RPBE": [0.68, 0.68, 8.6, 9.7, 10.4], "log10_prefactor": 15.7}, {"step": "C* + N* → CN*", "times": "12", "rev-vdW-DF2": [0.18, 0.96, 3.0, 4.8, 6.1], "r²SCAN+rVV10": [0.16, 1.02, 2.4, 4.3, 5.6], "optB88-vdW": [0.2, 0.99, 2.7, 4.5, 5.8], "RPBE": [0.17, 0.96, 3.0, 4.8, 6.0], "bonds_at_the_saddle": "C–N 1.98 Å", "log10_prefactor": 13.2}]}]}, "competing_reactions": {"fastest_steps_of_each_reactant_and_ligand": {"Mo(C6H6)2*": [{"step": "Mo(C6H6)2* → Mo(cyclo[CCHCHCHCHCH])(C6H6)* + H*", "values": "as above"}, {"step": "Mo(C6H6)2* → Mo(C6H6)2(g)", "rev-vdW-DF2": [1.42, 1.42, 1.2, 3.9, 5.7], "r²SCAN+rVV10": [1.73, 1.73, -2.1, 1.1, 3.3], "optB88-vdW": [1.37, 1.37, 1.7, 4.3, 6.0], "RPBE": [-0.3, 0.0, 13.0, 13.1, 13.1], "log10_prefactor": 16.3}, {"step": "Mo(C6H6)2* → Mo(C6H6)* + C6H6*", "note": "Its top isn't a converged saddle, but is held where a learned potential's was.", "rev-vdW-DF2": [-4.2, -3.0, -0.2, 1.8], "r²SCAN+rVV10": [-4.49, -3.0, -0.2, 1.8], "optB88-vdW": [-4.08, 1.53, -2.6, 0.1, 2.0], "RPBE": [-3.66, 1.53, -2.7, 0.1, 2.0], "log10_prefactor": 13.5}], "N2H4*": [{"step": "N2H4* → 2 NH2*", "values": "as above"}, {"step": "N2H4* → NH2NH* + H*", "rev-vdW-DF2": [-1.15, 0.46, 9.6, 10.2, 10.6], "r²SCAN+rVV10": [-1.28, 0.47, 9.5, 10.1, 10.5], "optB88-vdW": [-1.17, 0.5, 9.2, 9.9, 10.3], "RPBE": [-1.06, 0.57, 8.4, 9.2, 9.7], "bonds_at_the_saddle": "N–H 1.32 Å", "log10_prefactor": 14.2}, {"step": "N2H4* → N2H4(g)", "rev-vdW-DF2": [1.47, 1.47, 1.8, 4.4, 6.2], "r²SCAN+rVV10": [1.61, 1.61, 0.4, 3.3, 5.2], "optB88-vdW": [1.46, 1.46, 2.0, 4.6, 6.3], "RPBE": [0.7, 0.7, 10.1, 11.2, 12.0], "log10_prefactor": 17.4}], "C6H6*": [{"step": "C6H6* → cyclo[CCHCHCHCHCH]* + H*", "rev-vdW-DF2": [0.07, 1.04, 3.4, 5.2, 6.5], "r²SCAN+rVV10": [-0.01, 1.14, 2.3, 4.3, 5.7], "optB88-vdW": [0.16, 0.98, 4.1, 5.7, 6.9], "RPBE": [0.18, 1.01, 3.7, 5.5, 6.7], "bonds_at_the_saddle": "C–H 1.78 Å", "log10_prefactor": 14.3}, {"step": "C6H6* → C6H6(g)", "rev-vdW-DF2": [1.95, 1.95, -4.7, -1.0, 1.5], "r²SCAN+rVV10": [2.27, 2.27, -8.1, -3.8, -0.8], "optB88-vdW": [1.79, 1.79, -3.0, 0.4, 2.8], "RPBE": [0.43, 0.43, 11.5, 12.4, 13.0], "log10_prefactor": 16.2}]}, "the_precursor_alone": {"about": "One dose and purge of the precursor on the clean face at 400 °C, in rev-vdW-DF2's simulation.", "gases_given_off_less_taken_up_per_nm2": {"H2(g)": 6.0, "Mo(C6H6)2(g)": -1.0}, "left_on_each_nm2": {"C2*": 5.8, "Mo*": 0.97, "CCCHCHCC*": 0.084}, "one_of_its_routes": "Mo(C6H6)2(g) → Mo(s) + 6 H2(g) + 6 C2*", "steps": [{"step": "Mo(C6H6)2(g) → Mo(C6H6)2*", "values": "as above"}, {"step": "Mo(C6H6)2* → Mo(cyclo[CCHCHCHCHCH])(C6H6)* + H*", "values": "as above"}, {"step": "Mo(cyclo[CCHCHCHCHCH])(C6H6)* → Mo(C6H6)* + cyclo[CCHCHCHCHCH]*", "values": "as above"}, {"step": "Mo(C6H6)* → Mo(cyclo[CCHCHCHCHCH])* + H*", "values": "as above"}, {"step": "Mo(cyclo[CCHCHCHCHCH])* → Mo* + cyclo[CCHCHCHCHCH]*", "values": "as above"}, {"step": "cyclo[CCHCHCHCHCH]* → CHCHCHCHCCH*", "times": "2", "values": "as above"}, {"step": "CHCHCHCHCCH* → CHCCHCHCCH* + H*", "times": "2", "values": "as above"}, {"step": "CHCCHCHCCH* → CHCCHCHCC* + H*", "times": "2", "values": "as above"}, {"step": "CHCCHCHCC* → CCCHCHCC* + H*", "times": "2", "values": "as above"}, {"step": "CCCHCHCC* → CHCHCC* + C2*", "times": "2", "rev-vdW-DF2": [-0.01, 1.27, 0.2, 2.4, 4.1], "r²SCAN+rVV10": [-0.14, 1.25, 0.3, 2.6, 4.2], "optB88-vdW": [0.0, 1.31, -0.3, 2.0, 3.7], "RPBE": [-0.04, 1.34, -0.6, 1.8, 3.5], "bonds_at_the_saddle": "C–C 1.68 Å", "log10_prefactor": 13.6}, {"step": "CHCHCC* → C2H2* + C2*", "times": "2", "values": "as above"}, {"step": "C2H2* → CHC* + H*", "times": "2", "values": "as above"}, {"step": "CHC* → C2* + H*", "times": "2", "values": "as above"}, {"step": "2 H* → H2*", "times": "6", "rev-vdW-DF2": [0.9, 1.0, 2.9, 4.7, 6.0], "r²SCAN+rVV10": [1.05, 1.12, 1.6, 3.7, 5.1], "optB88-vdW": [0.91, 1.03, 2.6, 4.5, 5.8], "RPBE": [0.9, 1.0, 2.9, 4.7, 6.0], "bonds_at_the_saddle": "H–H 1.21 Å", "log10_prefactor": 13.5}, {"step": "H2* → H2(g)", "times": "6", "rev-vdW-DF2": [0.22, 0.22, 12.4, 12.7, 12.9], "r²SCAN+rVV10": [0.3, 0.3, 11.6, 12.0, 12.3], "optB88-vdW": [0.19, 0.19, 12.8, 13.0, 13.1], "RPBE": [0.03, 0.03, 13.0, 13.1, 13.1], "log10_prefactor": 14.7}, {"step": "Mo* → Mo(s)", "values": "as above"}]}, "by_thermodynamics": {"about": "Each reactant's most favourable overall reaction by itself or with the film, whatever its rate, among the calculated solids and this network's gases, by rev-vdW-DF2's free energy at 300 °C.", "Mo(C6H6)2": {"reaction": "23 Mo(s) + Mo(C6H6)2(g) → 12 Mo2C(s) + 6 H2(g)", "electronic energy, and free energy at 200, 300 and 400 °C with each gas at 1 bar, in eV": {"rev-vdW-DF2": [-8.55, -12.9, -13.48, -14.09], "r²SCAN+rVV10": [-7.4, -11.75, -12.33, -12.94], "optB88-vdW": [-7.96, -12.31, -12.89, -13.5], "RPBE": [-5.19, -9.54, -10.11, -10.73]}, "agreement": "The functionals agree on the sign at 300 °C, where they differ by up to 3.37 eV, or 28% of its mean size."}, "N2H4": {"reaction": "4 Mo(s) + N2H4(g) → 2 Mo2N(s) + 2 H2(g)", "electronic energy, and free energy at 200, 300 and 400 °C with each gas at 1 bar, in eV": {"rev-vdW-DF2": [-2.49, -3.43, -3.52, -3.62], "r²SCAN+rVV10": [-2.29, -3.23, -3.32, -3.42], "optB88-vdW": [-2.59, -3.53, -3.63, -3.73], "RPBE": [-1.28, -2.22, -2.32, -2.42]}, "agreement": "The functionals agree on the sign at 300 °C, where they differ by up to 1.31 eV, or 41% of its mean size."}}, "decomposition_in_the_gas": {"method": "Single points in Gaussian bases in our DFT code, on PBE0-D3(BJ) structures, for the single steps that a search with the learned potential OrbMol-v2 found likeliest. Saddles have transition-state theory's rates, and bonds that break without one a ceiling, from rejoining at every collision. The rates are for 10 Pa of the vapour in 100 Pa of N2, and are forward ones alone, so less is lost where the products rejoin. Surfaces, chains and routes of several steps aren't counted, and can be far faster. Against 5 measured rates of silanes' and aluminium alkyls' eliminations at high pressure, the rates were off by a mean factor of 18.1 in ωB97M-V, 19.8 in PBE0-D3(BJ) and 86.0 in r²SCAN-D4. As free-energy barriers, in ωB97M-V, 8 differences between them of over 0.2 eV (0.68 on average) were 29% off, and 100% had the right sign. So ωB97M-V missed our pass mark (tenfold, with differences under 50% off and 85% right in sign). No transition metal's rate was checked, nor the slowing at low pressure. These rates aren't in the simulation.", "Mo(C6H6)2": {"fastest_at_400_°C": "Mo(C6H6)2 → Mo(C6H6) + C6H6", "doubts": ["Some of these results are doubtful; see the notes after them."], "log10 of a ceiling on the calculated channels' forward rate per second at 200, 300 and 400 °C": {"ωB97M-V": [-17.1, -10.8, -6.5], "PBE0-D3(BJ)": [-18.5, -12.0, -7.5], "r²SCAN-D4": [-19.0, -12.4, -7.8], "ωB97M(2)": [-22.4, -15.2, -10.2], "CCSD(T)": [-21.3, -14.3, -9.4]}, "notes_on_the_results": {"doubts": ["ωB97M-V's energy of Mo(C6H6)2 → Mo(C6H6) + C6H6 is 38 kJ/mol below CCSD(T)'s 370 (both electronic), so the main value is unsure."]}}, "N2H4": {"fastest_at_400_°C": "N2H4 → 2 NH2", "doubts": ["The total lacks N2H4 → NHNH + H2, which has no rate but may be faster."], "log10 of a ceiling on the calculated channels' forward rate per second at 200, 300 and 400 °C": {"ωB97M-V": [-16.7, -11.6, -8.0], "PBE0-D3(BJ)": [-16.1, -11.1, -7.6], "r²SCAN-D4": [-13.5, -9.0, -5.9], "ωB97M(2)": [-16.8, -11.7, -8.1], "CCSD(T)": [-15.6, -10.7, -7.3]}}}}, "simulated_growth": {"about": "Simulated every 25 °C. Growth is the metal's atoms a nm² in the last cycle, and counts from 0.15. It's unlimited, as in chemical vapour deposition, if it's over 30 or if a dose of the precursor by itself still deposits over a quarter as much after 200 to 1,900 s of it, on the shared steps, which lack any traps or routes that this cycle's add. That deposit may then still be changing, by tenfold or more. What one reactant deposits otherwise is named at about that share, and etching is a net loss of the metal. Such rates assume an endless supply of gas. Self-limited growth needn't be saturated, since the cycle may clear the residues that stop a reactant by itself. A window is where growth is self-limited, the metal's share of the deposit is within 9 at.% of the film's, the precursor doesn't go on depositing with its residues, and no foreign solid is named. One is named only if it's favoured at the end of every dose (in unlimited growth, of the precursor's), among the elements and the incomplete set of compounds, nearly all binary, that were calculated. The face also has to hold over one atom a nm² of each of its foreign elements, even if only in whole ligands, so a solid may be favoured within a window too. Of several, the one that gains most for each of its atoms is named, though another may be more stable. All four functionals put every checked deposition from a halide, a carbonyl or RuO4 too far uphill, by about half of its enthalpy's mean size, so a lack of growth, or etching, may be false even where they agree.", "doubt": "The precursor's carbon has no sink in the model's main runs, so any that stays shuts the face, and limits the growth by assumption. A lack of deposition by the precursor alone, or a window's upper end, is therefore no sign that it's stable. In the other limit, if its carbon can also become graphite with no barrier, which may be too easy, the precursor alone first goes on depositing at 250 °C in rev-vdW-DF2. Only bare C atoms and chains become graphite, so any other fragments can jam the face, and delay that by over 100 K. Near or below the simulated amounts of N*, DFT's layers rebuild the face or react, so their saturation is unsure, and a real face may go on reacting.", "rev-vdW-DF2": {"outcomes": {"50 to 100 °C": "no growth of Mo, with solid MoN favoured", "125 °C": "no growth of Mo, with solid MoC favoured", "150 to 275 °C": "no growth of Mo, with solid C favoured", "300 to 450 °C": "no growth of Mo, with solid MoC favoured", "475 to 650 °C": "no growth of Mo, with solid Mo2C favoured"}, "°C": [100, 150, 200, 250, 300, 350, 400], "Mo in a cycle": [0, 0, 0, 0, 0, 0, 0], "Mo from the precursor alone, with no sink for its carbon": [0, 0, 0, 0, 0, 0, 0], "Mo from the precursor alone, if its residues can form solids, and its carbon graphite, with no barrier": [0, 0, 0.11, 0.17, 0.28, 0.41, 0.6], "still_changing_in_the_last_cycle": "50 °C", "C left in broken ligands by its first dose": [16, 17, 15, 14, 13, 12, 12], "at_400_°C_where_the_cycles_give_no_growth": {"left_on_each_nm2": {"N*": 6.9, "C2*": 5.8, "Mo*": 0.97}, "most_limiting_step": "C2* → 2 C*, in the dose and purge of N2H4. Its barrier on the bare face is 2.05 eV. Made ten times faster both ways, it raises the growth a few cycles later from 0.00024 to 0.0011, the most of 39 tried that pile up no residue. Over the last 20 of 200 more cycles the mean growth is 0.0011 with that haste, and 0.00024 without."}}, "r²SCAN+rVV10": {"outcomes": {"50 to 125 °C": "no growth of Mo, with solid MoN favoured", "150 to 300 °C": "no growth of Mo, with solid C favoured", "325 to 525 °C": "no growth of Mo, with solid MoC favoured", "550 to 650 °C": "no growth of Mo, with solid Mo2C favoured"}, "°C": [100, 150, 200, 250, 300, 350, 400], "Mo in a cycle": [0, 0, 0, 0, 0, 0, 0], "Mo from the precursor alone, with no sink for its carbon": [0, 0, 0, 0, 0, 0, 0], "Mo from the precursor alone, if its residues can form solids, and its carbon graphite, with no barrier": [0.01, 0, 0.057, 0.096, 0.16, 0.23, 0.35], "still_changing_in_the_last_cycle": "75 °C", "C left in broken ligands by its first dose": [16, 14, 13, 13, 13, 12, 12], "at_400_°C_where_the_cycles_give_no_growth": {"left_on_each_nm2": {"N*": 8.2, "C2*": 5.8, "Mo*": 0.56}, "most_limiting_step": "C2* → 2 C*, in the dose and purge of N2H4. Its barrier on the bare face is 2.10 eV. Made ten times faster both ways, it raises the growth a few cycles later from 5.8e-05 to 0.00024, the most of 39 tried that pile up no residue. Over the last 20 of 200 more cycles the mean growth is 0.00024 with that haste, and 5.8e-05 without."}}, "optB88-vdW": {"outcomes": {"50 to 125 °C": "no growth of Mo, with solid MoN favoured", "150 to 300 °C": "no growth of Mo, with solid C favoured", "325 to 450 °C": "no growth of Mo, with solid MoC favoured", "475 to 650 °C": "no growth of Mo, with solid Mo2C favoured"}, "°C": [100, 150, 200, 250, 300, 350, 400], "Mo in a cycle": [0, 0, 0, 0, 0, 0, 0], "Mo from the precursor alone, with no sink for its carbon": [0, 0, 0, 0, 0, 0, 0], "Mo from the precursor alone, if its residues can form solids, and its carbon graphite, with no barrier": [0, 0, 0, 1.0, 1.2, 1.4, 1.6], "still_changing_in_the_last_cycle": "75 °C", "C left in broken ligands by its first dose": [14, 14, 14, 14, 14, 13, 13], "at_400_°C_where_the_cycles_give_no_growth": {"left_on_each_nm2": {"N*": 7.5, "C2*": 5.8, "Mo*": 1.2}, "most_limiting_step": "C2* → 2 C*, in the dose and purge of N2H4. Its barrier on the bare face is 1.94 eV. Made ten times faster both ways, it raises the growth a few cycles later from 0.0019 to 0.0055, the most of 37 tried that pile up no residue. Over the last 20 of 200 more cycles the mean growth is 0.0055 with that haste, and 0.0019 without."}}, "RPBE": {"outcomes": {"50 to 650 °C": "no growth of Mo"}, "°C": [100, 150, 200, 250, 300, 350, 400], "Mo in a cycle": [0, 0, 0, 0, 0, 0, 0], "Mo from the precursor alone, with no sink for its carbon": [0, 0, 0, 0, 0, 0, 0], "Mo from the precursor alone, if its residues can form solids, and its carbon graphite, with no barrier": [0, 0, 0, 0, 0, 0, 0], "C left in broken ligands by its first dose": [0, 0, 0, 0, 0, 0, 0], "at_400_°C_where_the_cycles_give_no_growth": {"left_on_each_nm2": {"N*": 4.0, "Mo*": 1.9, "C*": 0.07, "C2*": 0.067}, "most_limiting_step": "Mo(C6H6)2* → Mo(cyclo[CCHCHCHCHCH])(C6H6)* + H*, in the dose and purge of Mo(C6H6)2. Its barrier on the bare face is 0.63 eV. Made ten times faster both ways, it raises the growth a few cycles later from 0.00017 to 0.0017, the most of 38 tried that pile up no residue. Over the last 20 of 200 more cycles the mean growth is 0.00096 with that haste, and 0.00016 without."}}, "rev-vdW-DF2, if every adsorbate crowds every other": {"50 to 350 °C": "no growth of Mo, with solid C favoured", "375 to 500 °C": "no growth of Mo, with solid MoC favoured", "525 to 550 °C": "self-limited growth, with solid MoC favoured", "575 to 650 °C": "self-limited growth, with solid Mo2C favoured"}}, "one_simulated_cycle": {"about": "Cycle 10 of rev-vdW-DF2's simulation at 400 °C, on each nm². Only the largest amounts are given.", "doses": [{"dose": "Mo(C6H6)2", "gases_given_off_less_taken_up": {"N2(g)": 0.13}, "left_after_its_purge": {"N*": 6.7, "C2*": 5.8, "Mo*": 0.97}}, {"dose": "N2H4", "gases_given_off_less_taken_up": {"H2(g)": 19000, "N2H4(g)": -9500, "N2(g)": 9500}, "left_after_its_purge": {"N*": 6.9, "C2*": 5.8, "Mo*": 0.97}}]}, "simulated_window_up_to_400_°C": {"rev-vdW-DF2": "none", "r²SCAN+rVV10": "none", "optB88-vdW": "none", "RPBE": "none", "agreement": "No functional has one.", "rev-vdW-DF2, if every adsorbate crowds every other": "none"}}